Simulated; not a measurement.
{"formula": "TaV2O6", "space_group": "Amm2", "property": "refractive index and optical absorption", "method": {"name": "r²SCAN+U by independent particles, moved to HSE06's gap, without excitons, local fields, phonons or spin–orbit coupling", "program": "dft", "known_error": "We have no test on magnets, and in our tests on 54 other crystals with direct gaps over 1.2 eV, it missed the refractive index measured below the gap by 3% on average."}, "notes": ["HSE06 can hold up moments and open a false gap in a compound that is really a metal, as many with one d electron or a mixed valence are.", "The onsets share the error of HSE06's gap. In our tests on seven magnetic oxides of Ti or V, HSE06's gap was 0.9 to 2.2 eV wider than the measured one.", "Coordinates of k are in the reciprocal axes of the conventional cell.", "The remaining notes are on the crystal's structure and ground state.", "In our tests on oxides, the gap in r²SCAN with a U missed measured ones by 0.5 eV on average, and was about as often too wide as too narrow.", "r²SCAN+U can choose the wrong magnetic order, or give one to a crystal that really has none.", "With a U, an order of the d orbitals can distort a crystal far more than it really does."], "caution": "Some of these results are doubtful; see the notes after them.", "structure": {"cell": {"a": 9.049, "b": 6.5, "c": 6.526}, "sites": [["Ta", "2a", 0, 0, 0], ["Ta", "2b", 0.5, 0, 0.4671], ["V", "4c", 0.1658, 0, 0.4961], ["V", "4c", 0.3328, 0, 0.9718], ["O", "2a", 0, 0, 0.2915], ["O", "2a", 0, 0, 0.684], ["O", "4c", 0.3346, 0, 0.2878], ["O", "4c", 0.3391, 0, 0.697], ["O", "4e", 0.5, 0.195, 0.9948], ["O", "8f", 0.1686, 0.1967, 0.9867]], "relaxed_in": "r²SCAN+U (U = 1 eV on V)", "starting_structure": "a calculated one from the Alexandria database"}, "values": {"refractive_index_at_long_wavelengths": 2.7, "electronic_permittivity": 7.31, "refractive_index_at_589_nm": 2.45, "refractive_index_at_589_nm_by_polarisation": {"along a": 2.18, "along b": 2.29, "along c": 2.88}, "birefringence_at_long_wavelengths": 0.237, "birefringence_at_589_nm": 0.699, "abbe_number": null, "onset_of_direct_absorption_at_1_per_μm_eV": 1.58, "onset_above_band_gap_eV": 0.19, "onset_of_direct_absorption_at_10_per_μm_eV": 1.7, "direct_absorption_at_589_nm_per_μm": 37, "efficiency_of_an_ideal_solar_cell_0.5_μm_thick_by_direct_absorption_percent": 26.6}, "ground_state": {"method": "r²SCAN+U", "program": "dft", "energy_above_hull_meV_per_atom": 5, "magnetic_order": "ferromagnetic"}, "notes_on_the_results": {"notes": ["Every transition is moved up by 1.13 eV, which makes the least direct gap 1.51 eV, as in HSE06. The band gap in HSE06 is 1.39 eV, and without phonons nothing is absorbed between the two.", "The transition across r²SCAN+U's least direct gap, at the zone-boundary point k = (0, 0, 1), is forbidden or nearly so: its Kane energy 2|p|²/m is under 0.01 eV. No transition at that point up to 3.0 eV higher has a mean Kane energy of 1 eV.", "Some polarisation reaches 1 per μm at 1.54 eV, and at 1.65 eV all of them do, a spread of 0.11 eV. By axis, it is first reached at 1.65 eV along a, 1.54 eV along b and 1.61 eV along c. In between, the strongest absorption falls back to 2.0 per μm, at 1.63 eV.", "Up to 9 eV, the mean ε₂, smoothed, has peaks of 10 at 2.0 eV and 6.2 at 7.2 eV.", "Light of 589 nm lies above the direct gap, so the index there is the real part of a complex one, which we haven't tested and which can change fast with the wavelength. The mean index doesn't rise from 656 nm to 486, where it is 3.69 and 1.62, so it has no Abbe number.", "Sunlight (AM1.5G) offers 33.1 mA/cm² above the band gap of 1.39 eV, of which a film 500 nm thick on a mirror, with no reflection at its front, absorbs 26.5 by direct transitions. With only the radiative loss of a perfect absorber with that gap, a film's efficiency would be 26.6%. That is as uncertain as the absorption near the edge.", "The shift exceeds the gap that it corrects, so the strength of the absorption near the edge is uncertain. Where that absorption is strong, the index is uncertain too, even at long wavelengths. In a magnet one shift for all transitions is crude, and those within an ion's own shell, which colour many such crystals, are missing.", "The remaining notes are on the crystal's structure and ground state.", "The crystal's relaxation began in space group P4_2/mnm with 18 atoms in the primitive cell, and didn't keep that symmetry."]}, "run_times": {"this_property": ["HSE06 single point with band energies (18 atoms, 75 k-points, bands at 4 k-points, spin-polarised): 1.7 min on 16 vCPUs (AMD EPYC).", "r²SCAN+U single point with independent-particle optics, 2 runs (18 atoms, 196 k-points, spin-polarised): 64 s (1 k-point for the optics, 51 empty bands) and 9.0 min (76 empty bands) on 16 vCPUs (AMD EPYC).", "Together these used 3.1 vCPU-hours."]}}